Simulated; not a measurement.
{"formula": "Sc2Pd3Si4", "space_group": "Cmce", "property": "optical response and colour of a metal", "method": {"name": "r²SCAN", "program": "dft", "known_error": "In our tests on 21 metals, its reflectance near 633 nm missed the measured one by 4 percentage points in the median, but by 19 to 28 in copper, TiN and AuAl₂, and in an earlier test by 38 in VN."}, "notes": ["The spectrum is that of independent particles, without local fields or spin–orbit coupling. The free electrons' damping isn't calculated, but taken as 0.1 eV. The transitions between bands are smeared by 0.1 eV, and their lifetimes, which would smooth peaks and dips, are left out.", "A reflectance is a flat surface's at normal incidence, and the colour is that of its mirror reflection in daylight. They and ε are means over polarisations. The film is free-standing and has that mean ε, and the sunlight is AM1.5G. The sphere is far smaller than the wavelength, and a value for a range is a mean over photon energy.", "The lowest plasmon is taken as the first energy at which ε₁ rises through zero with an ε₂ under 2, or under 5 if that zero is sharp. The strongest peak of energy loss can lie far higher. Over 8 eV ε₁ often grazes zero, so the plasmon can be many eV wide, and another zero could have counted. Its energy hasn't been tested against measurement."], "values": {"unscreened_plasma_energy_of_free_electrons_eV": 2.9, "least_unscreened_plasma_energy_over_polarisations_eV": 2.77, "polarisation_of_plasmon_and_onset": "none, as they are those of the mean ε", "lowest_plasmon_eV": 18.03, "interband_onset_eV": null, "reflectance_percent": {"450 nm": 48, "550 nm": 51, "633 nm": 53, "650 nm": 53}, "permittivity_at_633_nm": {"ε1": 0.29, "ε2": 19}, "interband_ε2": {"0.5 eV": 76, "0.75 eV": 36, "1 eV": 30, "1.25 eV": 30, "1.5 eV": 26, "2 eV": 19, "3 eV": 13, "5 eV": 8.7}, "colour_CIELAB": {"L*": 77, "a*": 0, "b*": 3, "C*": 3}, "sunlight_absorbed_by_an_opaque_piece_percent": 44, "daylight_through_a_10_nm_film_percent": 26, "width_of_hyperbolic_range_eV": 0.0, "absorption_of_a_small_sphere_in_water_um2_per_um3": {"400 to 700 nm": 16, "700 to 1350 nm": 5.1}, "mean_interband_ε2_from_800_to_2500_nm": 35}, "structure": {"cell": {"a": 5.457, "b": 14.5, "c": 7.065}, "sites": [["Sc", "8f", 0, 0.1003, 0.4043], ["Pd", "4a", 0, 0, 0], ["Pd", "8e", 0.25, 0.2671, 0.25], ["Si", "8e", 0.25, 0.4351, 0.25], ["Si", "8f", 0, 0.1747, 0.025]], "relaxed_in": "r²SCAN", "starting_structure": "a calculated one from the Alexandria database"}, "ground_state": {"method": "r²SCAN", "program": "dft", "energy_above_hull_meV_per_atom": 72, "magnetic_order": "none"}, "notes_on_the_results": {"notes": ["The free electrons' plasma energy is 2.90 eV (2.8 along a, 2.8 along b and 3.1 along c). The mean ε₁ first rises through zero at 0.94 eV, but with an ε₂ of 31 that is too damped to count as a plasmon. The lowest zero that is sharp, or has little loss, is the plasmon at 18.03 eV.", "The mean ε₂ of the transitions between bands is already over 1 at 0.3 eV, the lowest energy that is looked at, so no onset is given. A clear window, in which it stays under 1 just above the plasmon, is looked for only where the plasmon lies under 5 eV.", "At 633 nm, by axis, ε is 1.8 + 19i along a, −0.56 + 21i along b and −0.42 + 18i along c. Depending on the polarisation, it reflects 51% along a, 55% along b and 52% along c, a contrast of 4 points.", "The absorption of a small sphere of it in water has no strong, clear peak between 0.5 and 5 eV, but rises to 53 μm² per μm³ by 5 eV. The sphere's plasmon needs ε₁ near −3.5 and a small ε₂.", "From 0.71 eV to 2.49 eV, ε₁ is negative for one polarisation and positive for another, and that is the widest of several such stretches. But to count as hyperbolic it has to be larger in size than ε₂ in both, and no such range is 0.05 eV wide. Within that stretch it comes nearest at 1.37 eV, where ε is 6.6 + 27i along a, 4.1 + 29i along b and −6.7 + 28i along c."]}, "run_times": {"this_property": ["r²SCAN single point with independent-particle optics (18 atoms, 216 k-points, 108-point k-mesh for the optics, 229 bands, k·p interpolation between the k-points): 65 s on 16 vCPUs (Intel Xeon)."]}}